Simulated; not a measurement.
{"formula": "Sr2Pd2Al", "space_group": "Fdd2", "property": "electron–phonon coupling and superconductivity", "method": {"name": "Harmonic phonons and their coupling to the electrons by linear response in r²SCAN, without spin–orbit coupling, and then the isotropic Eliashberg equations, with an assumed μ* of 0.13, the conventional value (arXiv:cond-mat/9604124), which we take at the phonons' root mean square energy", "program": "dft", "known_error": "In our tests on 39 superconductors it gave 0.3 to 5.5 times the measured transition temperature, and typically 1.3 times, on 20 its λ was typically 1.5 times the value inferred from experiment, and a few metals that hardly superconduct, or don't, got transitions of up to 12 K."}, "notes": ["The mesh of phonons stands for a supercell 12 Å wide. The electrons' smearing of 0.4 eV, with which the phonons were calculated, can hide a weak charge-density wave. For the sums over the Fermi surface, the phonons and their coupling were interpolated onto a much denser mesh.", "Our own script gets the gap at 0 K, which is Δ and not 2Δ, from the isotropic transition by Mitrović's fit, the coherence length from that gap, and the penetration depth from λ and the plasma energy, as means over directions for a crystal without defects."], "caution": "Some of these results are doubtful; see the notes after them.", "structure": {"cell": {"a": 10.397, "b": 15.699, "c": 6.044}, "sites": [["Sr", "16b", 0.082, 0.2008, 0], ["Pd", "16b", 0.0899, 0.1284, 0.4914], ["Al", "8a", 0, 0, 0.2781]], "relaxed_in": "r²SCAN", "starting_structure": "a measured one from the Crystallography Open Database"}, "values": {"electron_phonon_coupling_lambda": 0.43, "lambda_by_the_element_that_moves": {"Sr": 0.16, "Pd": 0.19, "Al": 0.08}, "three_lowest_branches_share_of_lambda_percent": 19, "most_strongly_coupled_share_of_the_zone_that_gives_half_of_lambda_percent": 41, "superconducting_temperature_K": 0.34, "superconducting_temperature_at_other_mu_star_K": {"0.10": 0.72, "0.16": 0.13}, "superconducting_temperature_anisotropic_K": 0.35, "superconducting_temperature_by_mcmillans_formula_K": 0.4, "superconducting_temperature_by_allen_and_dynes_formula_K": 0.41, "superconducting_gap_meV": 0.052, "london_penetration_depth_nm": 96, "coherence_length_nm": 840, "sommerfeld_coefficient_with_phonon_enhancement_mJ_per_K2_per_mol_of_formula_units": 11, "states_of_both_spins_at_fermi_level_per_eV_per_atom": 0.63, "plasma_energy_eV": 2.4, "root_mean_square_fermi_speed_1e6_m_per_s": 0.3, "coupling_weighted_logarithmic_mean_phonon_energy_meV": 12, "coupling_weighted_root_mean_square_phonon_energy_meV": 15, "lambda_times_mean_square_phonon_energy_meV2": 98, "phonon_energy_below_which_half_of_lambda_lies_meV": 11, "highest_phonon_energy_meV": 38}, "ground_state": {"method": "r²SCAN", "program": "dft", "energy_above_hull_meV_per_atom": 0, "magnetic_order": "none"}, "notes_on_the_results": {"notes": ["The density of states is averaged over much less than 0.1 eV, and a mean over that range differs from it.", "The anisotropic transition temperature is from equations that let the gap vary over the Fermi surface, and follow the density of states away from the Fermi level. At a quarter of that temperature, the middle 90% of the states at the Fermi level have gaps of 0.046 to 0.060 meV, a spread of 26% of their mean. With a transition under 1 K, that spread is unsure, and isn't among the values.", "With an eighth of the points on the mesh for the Fermi surface, λ comes out 6% lower, and the transition 0.1 K lower. That is usually mostly the coarser mesh's own error, and no error bar. The full mesh's density of states is within 3% of the converged one. The phonons' own mesh wasn't refined. The phonons were calculated directly at none of the wavevectors that would double the primitive cell, so an instability there could be missed.", "The Fermi level lies on a narrow peak, where the density of states is 25% above its mean over about 0.2 eV either way. The smeared phonons don't feel that peak, and scattering would wash it out, so λ may be too high. Spin fluctuations are left out, and if they are strong here they would lower the transition, or remove it."]}, "run_times": {"this_property": ["r²SCAN single point, 2 runs (10 atoms): 10 s (48 k-points) and 61 s (384 k-points) on 4 vCPUs (AMD EPYC).", "r²SCAN relaxation (10 atoms, 144 k-points, 2 steps): 10 s on 16 vCPUs (AMD EPYC).", "r²SCAN DFPT electron–phonon coupling with its ground state, Boltzmann resistivity and Eliashberg equations (10 atoms, 243 k-points, 9-point q-mesh, 4,608-point fine k- and q-mesh): 2.5 h on 60 vCPUs (Intel Xeon).", "Together these used 148 vCPU-hours."]}}